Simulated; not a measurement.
{"formula": "Ca2AlMoO5", "space_group": "Cc", "property": "magnetic ground state among collinear orders", "method": {"name": "r²SCAN+U (U = 2.7 eV on Mo)", "program": "dft", "known_error": "On oxides and halides with a U in our tests, it told rightly whether a magnet has a net moment or is an antiferromagnet in 158 of 184, missed measured ordered moments by 0.3 μB on average, and gave an order to 10 of 11 that really have none. Its competing phases and elements may have used one too. Put on one zero, their energies agreed within 0.13 meV per atom in nine of ten, but about one magnetic run in fifty ended in another state."}, "notes": ["The moments are spins alone, and a site's is that within a sphere whose radius is about 0.4 of its atom's shortest bond. That holds only a third to three quarters of a 4d or 5d ion's spin.", "The gap in r²SCAN+U may be too narrow, but a U on Mo or W can also open a gap in a crystal that is really a metal."], "caution": "Some of these results are doubtful; see the notes after them.", "values": {"magnetic_order": "antiferromagnetic", "kind_of_order_is_decided_in_this_method": true, "net_moment_μB_per_formula_unit": 0.0, "site_moments_μB": {"Mo": [1.62, -1.62]}, "list_of_orders": [{"order": "the ground state's order (spins opposed in all of the Mo–Mo pairs at 4.02 Å, all at 4.06 Å and all at 7.14 Å)", "energy_meV_per_magnetic_atom": -93}, {"order": "spins opposed in all of the Mo–Mo pairs at 4.02 Å, all at 4.06 Å and none at 7.14 Å", "energy_meV_per_magnetic_atom": -92}, {"order": "spins opposed in none of the Mo–Mo pairs at 4.02 Å, all at 4.06 Å and half at 7.14 Å", "energy_meV_per_magnetic_atom": -50}, {"order": "spins opposed in half of the Mo–Mo pairs at 4.02 Å, half at 4.06 Å and all at 7.14 Å", "energy_meV_per_magnetic_atom": -47}, {"order": "parallel spins", "energy_meV_per_magnetic_atom": 0}]}, "structure": {"cell": {"a": 15.267, "b": 5.768, "c": 5.623, "beta": 110.55}, "sites": [["Ca", "4a", 0, 0.2185, 0], ["Ca", "4a", 0.2289, 0.2735, 0.1368], ["Al", "4a", 0.361, 0.1756, 0.7741], ["Mo", "4a", 0.1134, 0.2518, 0.5696], ["O", "4a", 0.0904, 0.4465, 0.8533], ["O", "4a", 0.1356, 0.0514, 0.2872], ["O", "4a", 0.2621, 0.3399, 0.7515], ["O", "4a", 0.3588, 0.0733, 0.4658], ["O", "4a", 0.465, 0.3337, 0.8897]], "relaxed_in": "r²SCAN+U (U = 2.7 eV on Mo)", "starting_structure": "a calculated one from the Materials Project"}, "ground_state": {"method": "r²SCAN+U", "program": "dft", "energy_above_hull_meV_per_atom": 26}, "notes_on_the_results": {"notes": ["By their coarse meshes of k-points, the list's energies can be several meV off.", "Spins are opposed in all of the Mo–Mo pairs at 4.01 Å and in all at 4.04 Å. The spins form alternating (110) layers, 2.7 Å apart. The pairs that O bridges at over 140° are Mo–O–Mo at 4.01 Å (149°) and 4.04 Å (151°), all opposed.", "This is the lowest state found from ten collinear starts. The list's distances and energies, per Mo, are from rougher runs with fewer k-points, on the structure relaxed from parallel spins. With the two compared states relaxed and with the full k-points, this state lies 102 meV per Mo below parallel spins. The list leaves out further states, from −47 up."]}}